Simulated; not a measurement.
{"formula": "ZnBr2", "space_group": "I4_1/acd", "property": "point defect", "of": {"defect": "F on Br's site", "site": ["Br", "16d", 0, 0.25, 0.0042]}, "method": {"name": "HSE06 supercell at one k-point, with the atoms held where r²SCAN+rVV10 left them after a search in PBEsol, and corrected for its size", "program": "VASP 6.6.1, with our DFT code for the band gap and the permittivities, and pydefect 0.10.1 for the correction"}, "notes": ["Charges from +2 to −2 were calculated, in a supercell of 48 atoms whose images lie 11.2 Å apart. There, at one mean-value k-point, away from Γ, VASP relaxed 20 defect structures with PBEsol, and then, with r²SCAN+rVV10, the best at each charge that the defect held. A relaxation stops, often at its first step in the second functional, once it is predicted to gain under 4 meV more in the first or 8 meV in the second, and that gain is counted. One that runs out of steps may have up to 50 meV left. The size correction (after Kumagai and Oba) uses a static permittivity of 4.9 to 5.4 by axis. Of three sites it is on the one that is lowest at a charge of 0, by 0.03 and 0.04 eV in PBEsol. Its other charges were started only there, and on another site its levels may differ.", "An electron that might trap itself beside it wasn't sought.", "The remaining notes are on the crystal's structure and ground state.", "The gap of a halide in r²SCAN+rVV10 is typically 25 to 35% too narrow, by our tests."], "caution": "Some of these results are doubtful; see the notes after them.", "structure": {"origin_choice": 2, "cell": {"a": 11.204, "c": 21.837}, "sites": [["Zn", "32g", 0.1159, 0.1244, 0.3128], ["Br", "16d", 0, 0.25, 0.0042], ["Br", "16e", 0.2429, 0, 0.25], ["Br", "32g", 0.0082, -0.0015, 0.8755]], "relaxed_in": "r²SCAN+rVV10", "starting_structure": "a measured one from the Crystallography Open Database"}, "values": {"stable_charges": null, "transition_levels": null}, "ground_state": {"method": "r²SCAN+rVV10", "program": "our DFT code", "energy_above_hull_meV_per_atom": 0, "magnetic_order": "none"}, "notes_on_the_results": {"notes": ["VASP then ran HSE06 on four of the defect's structures and on the perfect cell, with the atoms held. Those are the states that were stable in r²SCAN or might become so, and the hybrid hasn't tested any other charge. The valence-band top is the perfect cell's highest level, moved by r²SCAN's step from its k-point to the true top, and the gap of 4.5 eV is HSE06's by our DFT code.", "Its levels in HSE06 aren't settled, since the study in r²SCAN, with self-interaction taken out, traps a hole on it, and the hybrid binds it less than that study does, and by under 0.6 eV if at all, on a structure from that study.", "Counting from the valence-band top, the study from r²SCAN+rVV10's energies, in the same gap, has (+1/0) at 0.42 eV; (0/−2) at 4.28 eV. That study's energy at a charge of +1 isn't plain r²SCAN's, whose self-interaction tends to spread a carrier. The trapped hole's energy is taken from its orbital, as calculated in the same structure without that carrier. Not all of that study's levels are settled.", "These further numbers aren't settled. By HSE06's own states, at +1, 0, −1 and −2, (+1/0) lies 0.18 eV inside the valence band, and (0/−2) lies 0.06 eV below the conduction-band bottom.", "Another form of this crystal is 1 meV per atom lower, so this one may be unstable to a distortion that this supercell can't hold."], "on_the_method": {"known_error": "This sort of defect wasn't checked systematically, but donors' levels deeper than 0.1 eV were 0.3 eV from measured ones on average, and anion vacancies' 0.5 eV."}}, "run_times": {"this_property": ["Our DFT code, r²SCAN single point (48 atoms, 2×2×2 k-mesh): 24 s on 4 vCPUs (AMD EPYC).", "Our DFT code, r²SCAN single point (48 atoms, 32 k-points): 14 s on 16 vCPUs (AMD EPYC).", "Our DFT code, r²SCAN single point with band energies, 3 runs (48 atoms): from 7 s (2×2×2 k-mesh, bands at 3 k-points) to 24 s (2×2×2 k-mesh, bands at 20 k-points) on 16 vCPUs (AMD EPYC), summing to 40 s.", "Our DFT code, HSE06 single point (48 atoms, 9 k-points): 2.9 min on 32 vCPUs (Intel Xeon).", "Our DFT code, r²SCAN DFPT Γ-point phonons, permittivity and Born charges with their ground state (48 atoms, 2×2×2 k-mesh, further k-points of its own for the field's response): 82 s on 16 vCPUs (AMD EPYC).", "pydefect, finite-size charge corrections, 24 runs: 1 to 4 s each on 4 vCPUs, summing to 52 s.", "Its runs, timed or not, include those on the perfect crystal, and the semilocal search for the defect's structures."]}}